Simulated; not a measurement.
{"material": "amorphous Si₅₇Ge₂₉Ca₁₄ oxide", "nominal_atomic_percent": {"Ca": 4.9, "Ge": 10.14, "O": 65.03, "Si": 19.93}, "how_its_cells_were_made": "The learned potential PET-MAD-S 1.6 cooled 6 melts of about 100 atoms (starting temperature 3900 to 4400 K) at 86 to 97 K/ps, with its pressure corrected to DFT's, to 45% of their starting temperature, and then to 300 K in a few ps. VASP, in r²SCAN+rVV10 without spin, then relaxed each glass's atoms and volume at 0 K. Springs kept the hot anions from pairing. So fast a quench leaves more disorder than a real glass has, and the composition may really crystallise or unmix.", "cell": "Number 1 of 6. One cell's values scatter about the glass's.", "atoms_in_the_cell": {"Ca": 5, "Ge": 10, "O": 65, "Si": 20}, "structure": {"method": "A learned potential's quench, last relaxed in r²SCAN+rVV10 by our DFT code.", "cubic_cell_side_angstrom": 11.337, "positions_angstrom": {"Ca": [[1.85, 8.14, 1.89], [7.63, 8.68, 10.86], [1.31, 2.54, 11.05], [1.61, 0.88, 2.88], [7.17, 10.35, 2.56]], "Ge": [[10.57, 8.02, 6.08], [0.35, 10.52, 0.11], [1.62, 4.59, 1.9], [9.21, 4.47, 11.15], [7.16, 3.91, 4.86], [9.11, 1.4, 0.12], [3.45, 5.4, 10.88], [0.87, 5.53, 6.4], [4.15, 2.87, 5.27], [7.63, 7.09, 5.66]], "O": [[2.9, 8.27, 8.99], [9.95, 11.29, 0.4], [4.39, 9.68, 10.55], [3.16, 2.99, 6.71], [8.08, 0.65, 7.39], [8.67, 10.11, 9.13], [3.96, 1.29, 4.5], [3.42, 3.34, 10.91], [5.7, 2.97, 9.78], [1.74, 2.91, 1.92], [0.73, 3.93, 7.12], [7.62, 4.39, 10.61], [4.55, 0.89, 10.93], [7.58, 7.1, 7.39], [1.53, 5.27, 4.83], [11.2, 6.87, 0.49], [9.81, 7.99, 9.89], [6.16, 7.83, 5.03], [5.54, 2.79, 1.11], [5.36, 10.27, 3.89], [10.55, 9.0, 7.52], [10.8, 0.97, 3.31], [10.17, 5.32, 9.97], [1.93, 10.6, 6.07], [8.13, 2.73, 5.71], [10.66, 6.29, 6.47], [7.05, 3.64, 3.13], [10.07, 2.93, 11.31], [8.45, 0.36, 4.71], [6.54, 10.53, 0.41], [0.01, 5.04, 2.42], [11.3, 10.2, 9.73], [1.27, 0.56, 0.56], [4.12, 6.24, 4.87], [2.07, 9.79, 3.5], [10.37, 7.43, 2.84], [2.07, 6.6, 7.07], [10.74, 11.23, 5.76], [8.31, 1.33, 9.91], [3.07, 5.56, 9.18], [8.54, 8.8, 1.56], [6.15, 5.24, 8.51], [9.09, 5.5, 1.24], [4.94, 7.2, 7.23], [7.85, 5.49, 4.98], [6.14, 0.88, 5.69], [1.8, 5.09, 0.22], [9.02, 8.1, 5.28], [9.74, 9.92, 3.58], [0.77, 6.89, 9.29], [2.66, 5.86, 2.65], [3.51, 3.85, 3.98], [6.26, 11.1, 9.22], [1.26, 1.8, 5.31], [6.18, 1.17, 3.08], [1.9, 9.33, 11.31], [3.35, 7.25, 0.06], [1.06, 1.32, 7.61], [0.72, 8.38, 5.23], [6.24, 7.66, 9.59], [5.2, 5.28, 11.04], [8.01, 1.79, 1.42], [5.62, 3.7, 5.67], [11.25, 9.4, 1.45], [3.47, 8.62, 5.49]], "Si": [[6.69, 2.39, 2.15], [10.01, 0.04, 4.27], [4.66, 7.56, 5.67], [3.17, 8.66, 10.54], [4.78, 2.48, 11.03], [2.26, 6.84, 8.64], [3.01, 5.37, 4.17], [5.44, 10.9, 10.64], [7.71, 1.17, 5.91], [10.85, 6.76, 10.24], [6.16, 4.52, 9.94], [0.85, 0.44, 6.21], [2.08, 9.34, 5.03], [5.35, 0.43, 4.31], [1.58, 2.63, 6.71], [6.19, 6.87, 8.25], [7.8, 0.16, 8.9], [9.93, 8.95, 2.3], [10.44, 6.2, 1.8], [10.13, 9.36, 9.02]]}}, "density": {"method": "The volume that VASP's r²SCAN+rVV10 gave after the learned potential's quench.", "known_error": "It was 4% from the measured density (root mean square) in 45 oxide glasses and dense films.", "g_per_cm3": 2.88}, "thermal_conductivity": {"method": "Calculated by the harmonic theory of Allen and Feldman, in r²SCAN+rVV10 without spin, by our plane-wave PAW DFT code. That relaxed the cell's atoms again at its volume, to 0.003 eV/Å, and found its force constants by perturbation theory, at 500 eV and Γ. They were interpolated to 4×4×4 wavevectors, with the long-ranged forces of the Born charges. A mode's diffusivity sums its couplings to the others by the heat flux, and we gave that sum's delta function a Gaussian's standard deviation of 1.3 meV, which is four spacings of the lower half of the modes. The modes have Bose–Einstein statistics, and the structure is frozen at every temperature. Anharmonicity, the long free paths of sound waves, any electrons' heat and a film's interfaces are left out.", "known_error": "It usually reads low, and it failed its check on films. For about 55 bulk oxide glasses at room temperature, it gave a median 0.8 of the measured value, and 0.65 to 1.1 for eight in ten. About a quarter of those were measured as diffusivities, which we multiplied by our own heat capacities. For 19 oxide and nitride films the median was 0.8 too, but that range was 0.5 to 1.6, and it predicted the changes between one laboratory's films no better than assuming none. In–Zn and In–Ga–Zn oxides read 0.45 to 0.75, and no oxide of Hf or Zr could be checked. Other temperatures are nearly unchecked, and the cold values can be much lower still, as Si₃N₄'s was at 100 K.", "at_300_k_w_per_m_k": 0.709, "along_x_y_and_z_at_300_k_w_per_m_k": [0.689, 0.815, 0.623], "by_temperature_w_per_m_k": {"100 K": 0.409, "150 K": 0.533, "200 K": 0.613, "250 K": 0.668, "300 K": 0.709, "400 K": 0.766, "500 K": 0.801, "600 K": 0.825}}, "dielectric_response": {"method": "Perturbation theory in r²SCAN+rVV10 by our DFT code, on a shifted 2×2×2 mesh, with the ions' part from the harmonic modes at Γ. One soft mode can dominate that part in a cell.", "known_error": "These weren't themselves checked against measurements. In 356 oxide cells both constants were a median 2% above those of a method in VASP, whose static constant erred by about 25% against measured oxides. That one was 1.6 to 1.8 times too high for five of nine films with much La or Zr, and only 0.4 to 0.6 of the four highest measured constants, those of Nb₂O₅, SrTa₂O₆, LaLuO₃ and a bismuth borate.", "electronic_dielectric_constant": 2.45, "static_dielectric_constant": 5.9, "mean_born_charges_e": {"Ca": 2.33, "Ge": 3.29, "O": -1.67, "Si": 3.19}}, "run_times": ["r²SCAN+rVV10 relaxation, perturbation theory with a field and Allen–Feldman sums in our DFT code (100 atoms): 487 s on 16 vCPUs (AMD EPYC)."]}